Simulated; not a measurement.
{"material": "amorphous Si₃₂Ge₉Se₅₉", "family": "infrared chalcogenide glasses", "design": {"base": "Se", "second": "Si", "second_percent": 32, "third": "Ge", "third_percent": 9, "fourth": null, "fourth_percent": 0}, "nominal_atomic_percent": {"Ge": 9.0, "Se": 59.0, "Si": 32.0}, "method": "One cell of this glass, which learned potentials quenched from the melt and DFT then relaxed. One cell's values scatter about the glass's. The melts were cooled under a load, which was chosen to bring six trial glasses near their measured densities. So fast a quench leaves more disorder than a real glass has, and the composition may really crystallise or unmix. VASP then calculated the cells in r²SCAN+rVV10 at one k-point, without spin. A cell counts as relaxed if no force is over 0.15 eV/Å. A learned potential proposes how the ions follow a strain or a field, and directions in which it slides are pinned. That can leave one cell's modulus a fifth too high. The moduli are Voigt's averages, an upper bound. Neighbours are counted within 0.4 Å of the sum of their covalent radii but not across four-membered rings, and their means are over the atoms. The mean bond length averages each kind of bond's median. The formation energy is from the elements' crystals and molecules, whose runs had their own cutoff and k-meshes, with no correction. The electrons' responses are plain r²SCAN's. The spectrum is of independent electrons on a finer mesh, with the empty bands raised by HSE06's shift. Tauc's line is fitted where α is 100,000 to 400,000 per cm. The index is at 1550 nm, from that spectrum alone. The index leaves out the defects' absorption, below the Tauc gap or under 0.25 eV in r²SCAN. A nearly gapless cell's index can be a fifth from the others'.", "check_against_measurements": {"summary": "Against measurements on chalcogenide films and glasses, this method's mean error, and its root-mean-square error in a change, were: density 3% low and 4% (32 cases, and 1 with no value); Young's modulus 14% low and 20% (32 cases); index 7% high and 11% (18 cases); dielectric constant κ 4% high and 24% (8 cases, and 2 with no value); Tauc gap 22% low and 29% (27 cases). Over amorphous materials of all sorts, they were 1% high and 2% for 50 bond lengths, and 1% high and 13% for 53 coordination numbers. Between like materials the Tauc gap did no better than predicting no change. There were too few cases to judge dielectric constant κ. No formation energy or thermal conductivity was compared.", "properties": {"density": {"bar": "met", "least_change_taken_as_resolved": "10%"}, "Young's modulus": {"bar": "missed, with an error in a change of 20%, against a bar of 13% and 44% for predicting no change", "least_change_taken_as_resolved": "22%"}, "refractive index": {"bar": "missed, with an error in a change of 11%, against a bar of 3.5% and 22% for predicting no change", "least_change_taken_as_resolved": "13%"}, "mean bond length": {"bar": "missed, with an error in a change of 2.7% among films, against a bar of 2% and 22% for predicting no change", "least_change_taken_as_resolved": "4%"}, "mean coordination number": {"bar": "missed, with an error in a change of 13% (15% among films), against a bar of 10% and 69% for predicting no change", "least_change_taken_as_resolved": "17%"}}, "failed": {"Tauc gap, between like materials": "an error in a change of 29%, against a bar of 9% and 24% for predicting no change"}}, "atoms_in_the_cell": {"Ge": 9, "Se": 59, "Si": 32}, "density_g_per_cm3": 3.513, "youngs_modulus_gpa": 18.516, "mean_coordination": 2.78, "mean_bond_length_angstrom": 2.339, "formation_energy_ev_per_atom": -0.299, "static_dielectric_constant": 8.317, "refractive_index": 2.389, "tauc_gap_ev": 1.93, "bulk_modulus_gpa": 14.384, "shear_modulus_gpa": 7.202, "electronic_dielectric_constant": 5.547, "hse06_gap_between_levels_at_gamma_ev": 1.821, "failures": [], "structure_from_the_learned_potential": {"cubic_cell_side_angstrom": 14.223, "positions_angstrom": {"Ge": [[1.324, 7.162, 10.593], [5.216, 3.056, 9.691], [5.016, 4.819, 7.796], [5.819, 0.017, 0.167], [8.346, 11.496, 12.911], [2.588, 8.29, 12.515], [4.752, 4.122, 12.772], [13.749, 0.319, 7.684], [12.673, 14.095, 3.997]], "Se": [[13.202, 9.322, 6.854], [8.245, 7.488, 2.913], [9.587, 10.777, 4.571], [8.273, 13.994, 13.439], [13.84, 11.11, 3.698], [7.065, 9.003, 6.698], [11.529, 1.906, 8.129], [10.656, 12.826, 9.782], [3.032, 9.303, 1.262], [6.583, 5.293, 6.0], [11.49, 1.904, 11.637], [6.715, 3.306, 2.759], [4.644, 12.524, 13.005], [3.301, 11.091, 4.513], [0.059, 3.797, 12.731], [4.486, 2.16, 5.556], [6.524, 10.398, 1.282], [6.928, 4.434, 11.166], [6.846, 8.373, 11.686], [2.694, 5.224, 7.19], [0.647, 2.643, 9.533], [12.854, 11.885, 12.817], [3.289, 0.007, 9.676], [3.361, 4.202, 10.805], [9.266, 5.986, 13.308], [1.145, 3.88, 4.292], [5.634, 6.685, 0.529], [1.228, 12.038, 7.13], [13.897, 1.532, 1.43], [11.097, 8.863, 11.345], [0.019, 8.721, 13.644], [4.166, 5.25, 3.508], [7.714, 13.695, 3.002], [2.429, 10.461, 11.322], [5.201, 7.082, 8.839], [10.009, 9.92, 8.257], [1.863, 5.496, 0.876], [5.046, 8.192, 3.941], [11.013, 12.706, 1.412], [1.884, 12.759, 1.36], [12.305, 5.135, 9.742], [12.34, 2.224, 4.853], [8.807, 6.328, 8.999], [5.368, 1.58, 12.429], [2.806, 8.915, 7.472], [7.822, 12.795, 7.071], [3.419, 1.877, 1.871], [10.277, 7.09, 5.813], [1.225, 7.666, 4.13], [13.746, 13.439, 9.893], [7.313, 11.657, 10.617], [12.487, 4.8, 2.137], [11.698, 8.646, 2.633], [8.209, 1.081, 9.669], [8.351, 2.041, 5.568], [9.91, 1.937, 1.823], [1.639, 0.572, 12.682], [12.042, 13.022, 6.292], [1.356, 0.109, 4.51]], "Si": [[8.289, 8.931, 1.101], [1.2, 0.586, 10.453], [2.002, 5.785, 3.105], [13.885, 5.149, 0.341], [7.533, 7.461, 13.688], [13.466, 3.016, 3.104], [3.737, 0.045, 11.931], [9.891, 8.552, 4.066], [8.975, 8.044, 7.48], [2.731, 6.942, 8.674], [13.598, 11.358, 5.976], [10.565, 9.339, 0.715], [8.43, 13.033, 9.292], [6.498, 3.268, 5.04], [9.223, 14.041, 1.303], [8.6, 10.699, 6.648], [1.588, 12.208, 3.554], [10.783, 11.364, 13.716], [0.639, 9.484, 10.325], [5.171, 8.631, 1.697], [6.932, 6.555, 10.319], [1.588, 0.592, 2.246], [10.85, 7.66, 13.335], [13.128, 9.837, 11.881], [10.447, 0.841, 9.899], [13.827, 5.675, 11.393], [3.41, 3.129, 3.78], [12.623, 2.897, 9.914], [8.21, 1.669, 3.32], [0.85, 9.931, 8.048], [2.999, 9.049, 3.518], [13.005, 6.822, 13.27]]}}, "structure_relaxed_by_dft": {"cubic_cell_side_angstrom": 14.319, "positions_angstrom": {"Ge": [[1.3, 7.222, 10.608], [5.284, 3.16, 9.677], [5.087, 4.832, 7.684], [5.89, 0.209, 0.177], [8.295, 11.581, 13.007], [2.539, 8.179, 12.611], [4.768, 4.161, 12.776], [13.857, 0.336, 7.683], [12.961, 14.22, 3.935]], "Se": [[13.267, 9.441, 7.016], [8.338, 7.495, 2.952], [9.742, 10.834, 4.62], [8.36, 14.066, 13.473], [13.933, 11.079, 3.773], [7.136, 9.109, 6.641], [11.646, 1.886, 8.14], [10.753, 12.889, 9.865], [3.128, 9.331, 1.161], [6.673, 5.45, 5.96], [11.648, 1.89, 11.644], [6.741, 3.387, 2.766], [4.647, 12.749, 13.242], [3.34, 11.152, 4.423], [0.179, 3.905, 12.719], [4.899, 2.251, 5.915], [6.618, 10.356, 1.319], [6.959, 4.526, 11.225], [6.903, 8.422, 11.789], [2.7, 5.285, 7.303], [0.703, 2.616, 9.549], [12.879, 11.896, 12.907], [3.314, 14.268, 9.79], [3.396, 4.258, 10.788], [9.366, 6.004, 13.337], [0.21, 4.655, 4.603], [5.767, 6.614, 0.559], [1.292, 12.08, 7.166], [14.293, 1.786, 1.617], [11.24, 8.833, 11.37], [0.009, 8.723, 13.731], [3.821, 5.013, 3.83], [7.787, 13.899, 2.997], [2.509, 10.402, 11.491], [5.245, 7.175, 8.827], [10.022, 9.958, 8.346], [1.735, 5.38, 1.107], [4.989, 8.112, 3.899], [10.994, 12.693, 1.45], [1.718, 12.911, 1.412], [12.408, 5.118, 9.743], [12.281, 2.141, 4.755], [8.802, 6.395, 9.022], [5.431, 1.638, 12.415], [2.81, 8.973, 7.537], [8.027, 12.917, 7.093], [3.786, 1.648, 2.345], [10.358, 7.156, 5.851], [1.19, 7.903, 4.074], [13.87, 13.513, 9.93], [7.338, 11.783, 10.669], [12.246, 4.578, 1.729], [11.768, 8.693, 2.597], [8.338, 1.089, 9.698], [8.717, 2.31, 5.407], [9.928, 1.966, 1.61], [1.629, 0.634, 12.755], [12.208, 13.146, 6.263], [1.353, 0.027, 4.651]], "Si": [[8.365, 8.89, 1.12], [1.219, 0.563, 10.515], [1.755, 5.786, 3.358], [13.938, 5.13, 0.313], [7.611, 7.45, 13.761], [13.446, 3.253, 3.178], [3.745, 0.107, 12.05], [9.982, 8.606, 4.084], [8.996, 8.106, 7.492], [2.791, 7.014, 8.756], [13.728, 11.433, 6.036], [10.622, 9.354, 0.691], [8.526, 13.114, 9.356], [6.695, 3.373, 5.068], [9.27, 14.129, 1.259], [8.703, 10.785, 6.684], [1.549, 12.26, 3.583], [10.781, 11.416, 13.819], [0.687, 9.572, 10.416], [5.214, 8.581, 1.681], [6.916, 6.638, 10.349], [1.802, 0.65, 2.441], [10.951, 7.676, 13.396], [13.231, 9.868, 11.957], [10.577, 0.819, 9.924], [13.909, 5.735, 11.395], [3.081, 2.825, 4.396], [12.771, 2.885, 9.915], [8.319, 1.811, 3.218], [0.872, 10.021, 8.134], [3.016, 9.114, 3.44], [13.098, 6.819, 13.323]]}}, "run_times": ["melt and quench on a learned NEP in LAMMPS, and an anneal on PET-MAD-S 1.6, 6 runs (100 atoms): 716 to 766 s each on 4 vCPUs (Intel Xeon).", "r²SCAN+rVV10 relaxation in VASP, 6 runs (100 atoms): 360 to 4,807 s each on 16 vCPUs (AMD EPYC, Intel Xeon).", "r²SCAN response to a field in VASP, 2 runs (100 atoms): 914 to 2,368 s each on 16 vCPUs (AMD EPYC, Intel Xeon).", "r²SCAN+rVV10 force constants in VASP, 2 runs (100 atoms): 498 to 630 s each on 16 vCPUs (AMD EPYC, Intel Xeon).", "r²SCAN+rVV10 elastic constants in VASP, 6 runs (100 atoms): 845 to 1,543 s each on 16 vCPUs (AMD EPYC, Intel Xeon).", "HSE06 levels in VASP, 4 runs (100 atoms): 183 to 1,341 s each on 16 vCPUs (AMD EPYC).", "r²SCAN optical spectrum in VASP, 4 runs (100 atoms): 355 to 1,035 s each on 16 vCPUs (AMD EPYC, Intel Xeon).", "r²SCAN response to a field in VASP, with no result, 2 runs: 96 to 141 s each on 16 vCPUs (AMD EPYC)."]}